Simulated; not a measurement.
{"formula": "Ag2Ni3(HPO4)(PO4)2", "space_group": "Ima2", "property": "magnetic ground state among collinear orders", "method": {"name": "r²SCAN+U (U = 2.4 eV on Ni)", "program": "dft", "known_error": "On oxides and halides with a U in our tests, it told rightly whether a magnet has a net moment or is an antiferromagnet in 158 of 184, missed measured ordered moments by 0.3 μB on average, and gave an order to 10 of 11 that really have none. Its competing phases and elements may have used any of our builds. Put on one zero, their energies agreed within 0.13 meV per atom in nine of ten, but about one magnetic run in fifty ended in another state."}, "notes": ["The moments are spins alone, and a site's is that within a sphere whose radius is about 0.4 of its atom's shortest bond.", "A label such as Ni1 counts that element's sites, in the structure's order.", "In our tests on oxides of divalent Mn or Ni, the gap in r²SCAN with a U was mostly too narrow, by up to 1.8 eV."], "caution": "Some of these results are doubtful; see the notes after them.", "structure": {"cell": {"a": 13.283, "b": 6.511, "c": 10.575}, "sites": [["Ag", "4a", 0, 0, 0], ["Ag", "4b", 0.25, 0.0903, 0.0019], ["Ni", "4a", 0, 0, 0.4997], ["Ni", "8c", 0.1282, 0.7471, 0.7566], ["H", "4b", 0.25, 0.5406, 0.1878], ["P", "4b", 0.25, 0.5626, 0.9902], ["P", "8c", 0.0741, 0.2472, 0.2482], ["O", "4b", 0.25, 0.6694, 0.1352], ["O", "4b", 0.25, 0.7404, 0.8942], ["O", "8c", 0.0025, 0.7129, 0.8608], ["O", "8c", 0.005, 0.713, 0.1395], ["O", "8c", 0.1361, 0.0584, 0.2136], ["O", "8c", 0.1383, 0.0654, 0.78], ["O", "8c", 0.1548, 0.0617, 0.4907]], "relaxed_in": "r²SCAN+U (U = 2.4 eV on Ni)", "starting_structure": "a calculated one from the Open Quantum Materials Database"}, "values": {"magnetic_order": "antiferromagnetic", "kind_of_order_is_decided_in_this_method": false, "net_moment_μB_per_formula_unit": 0.0, "site_moments_μB": {"Ni1": [1.72, -1.72], "Ni2": [1.71, -1.71], "O3": [0.07, -0.07], "O6": [0.03, -0.03]}, "list_of_orders": [{"order": "the ground state's order (spins opposed in all of the Ni2–Ni2 pairs at 3.23 Å and none of the Ni1–Ni2 pairs at 3.48 Å)", "energy_meV_per_magnetic_atom": -3.9}, {"order": "spins opposed in half of the Ni2–Ni2 pairs at 3.23 Å and 1/4 of the Ni1–Ni2 pairs at 3.48 Å", "energy_meV_per_magnetic_atom": -3.7}, {"order": "spins opposed in none of the Ni2–Ni2 pairs at 3.23 Å and half of the Ni1–Ni2 pairs at 3.48 Å", "energy_meV_per_magnetic_atom": -3.7}, {"order": "parallel spins", "energy_meV_per_magnetic_atom": 0}]}, "ground_state": {"method": "r²SCAN+U", "program": "dft", "energy_above_hull_meV_per_atom": 42}, "notes_on_the_results": {"notes": ["By their coarse meshes of k-points, the list's energies can be several meV off.", "The magnetic order is undecided, since the lowest states are too close to rank with confidence. One of them has a net moment of 2.0 μB per formula unit, and the values are for another. Spins are opposed in all of the Ni2–Ni2 pairs at 3.23 Å and in none of the Ni1–Ni2 pairs at 3.48 Å. The spins form (101) layers 0.9 to 2.1 Å apart, three up and three down.", "This is the lowest state found from 21 collinear starts. The list's distances and energies, per Ni, are from rougher runs with fewer k-points, on the structure relaxed from parallel spins. With the full k-points, and relaxed only where that promised a gain, this state lies 3.9 meV per Ni below parallel spins. Relaxing this order promised next to no gain, so its structure is the one to which the parallel start relaxed. The list leaves out further states, from −3.6 up."]}}